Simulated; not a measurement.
{"formula": "LaMgAg2Al2", "space_group": "P-3m1", "property": "orbital make-up of the electronic states", "method": {"name": "r²SCAN, with Löwdin's projections of the states", "program": "our DFT code", "known_error": "In our tests on 61 crystals, our DFT code and VASP agreed within 0.05 eV on a centre and 1 point on a share nine times in ten, but another choice of orbitals often changes a share by 10 to 60% of itself, and typically moves a centre by 0.1 eV, or by 0.3 for an early metal's d and 0.7 for a metal's p."}, "notes": ["Our DFT code projects the states on free atoms' orbitals, made orthogonal by Löwdin's method, and our own script averages over energy, so counts and shares are approximate.", "A shell's centre is the mean energy of the middle 80% of its filled states, over all its element's atoms, and its marks are the means around their 10% and 90% points. Its count includes its share of the bonds, so a formally empty shell has one too.", "Energies are from the Fermi level, and states are counted down to −12 eV, or −17 for La 5d and Al 3p. A shell may have gaps between its marks, so its centre is a mean and needn't be a level. Weight in a distant band can pull a mark far out, and the centre too.", "Densities of states are of both spins, and are converged to about 5%, except beside narrow peaks and in dips. Those at the Fermi level are averaged over about 0.1 eV, so beside a steep edge they take in its tail.", "The rest of the states lies in shells that aren't named, such as most elements' outer s, or in no orbital, as between the atoms. Most metals' empty p shells aren't projected on, so their neighbours' counts and shares take in part of that weight.", "The d shell of La is wide enough to take in part of the neighbours' states, so its weight in the filled states and at the Fermi level can be too high.", "The f shell of La is empty in the free atom, so its count is mixed in from other states, and its weight in the filled states and at the Fermi level depends much on the projection."], "structure": {"cell": {"a": 4.507, "c": 7.361}, "sites": [["La", "1a", 0, 0, 0], ["Mg", "1b", 0, 0, 0.5], ["Ag", "2d", "1/3", "2/3", 0.3181], ["Al", "2d", "1/3", "2/3", 0.71]], "relaxed_in": "r²SCAN", "starting_structure": "a calculated one from the Alexandria database"}, "values": {"filled_shells": {"La 5d": {"electrons_per_atom": 2.2, "centre_eV": -1.59, "lower_mark_eV": -5.2, "upper_mark_eV": -0.1}, "La 4f": {"electrons_per_atom": 0.1, "centre_eV": -1.41, "lower_mark_eV": -4.9, "upper_mark_eV": -0.2}, "Ag 4d": {"electrons_per_atom": 9.7, "centre_eV": -5.46, "lower_mark_eV": -6.2, "upper_mark_eV": -4.6}, "Al 3p": {"electrons_per_atom": 2.7, "centre_eV": -2.2, "lower_mark_eV": -5.9, "upper_mark_eV": -0.3}}, "states_at_the_fermi_level_per_eV_per_atom": 0.57, "mean_states_per_eV_per_atom_in_ranges_from_the_fermi_level": {"−1.5 to 0 eV": 0.52, "−0.3 to 0 eV": 0.63, "0 to 0.3 eV": 0.48, "0 to 1.5 eV": 0.35}, "shares_at_the_fermi_level_percent": {"La 5d": 44, "Al 3p": 37, "Ag 4d": 4, "La 4f": 2, "the rest": 13}, "states_at_the_fermi_level_per_eV_per_atom_of_its_element": {"La 5d": 1.5, "La 4f": 0.076, "Ag 4d": 0.076, "Al 3p": 0.64}}, "ground_state": {"method": "r²SCAN", "program": "our DFT code", "energy_above_hull_meV_per_atom": 69, "magnetic_order": "none"}, "notes_on_the_results": {"notes": ["Within 1.5 eV of the Fermi level the density of states, per eV and atom and averaged over about 0.1 eV, is highest (0.67) at −0.30 eV. It stays above half of that from −2.03 to +0.58 eV, which reaches beyond those 1.5 eV. Within 1.5 eV of the Fermi level it is lowest (0.13) at +1.30 eV."]}, "run_times": {"this_property": ["Our DFT code, r²SCAN single point with density of states (6 atoms, 405 k-points, 2,601-point k-mesh for the density of states): 10 s on 16 vCPUs (Intel Xeon)."]}}